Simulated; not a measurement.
{"formula": "Pd2Pt2P", "space_group": "Ccc2", "property": "plasma frequency and Fermi velocity", "method": {"name": "r²SCAN", "program": "The DFT code and BoltzTraP2 26.3.1", "known_error": "In our tests on 28 metals, its plasma frequencies missed the measured ones by 13% in the median and were mostly too high, most of all in the magnets Fe and FeSn, at 1.7 and 2.6 times the measured."}, "notes": ["BoltzTraP2 interpolated the bands from 588 irreducible k-points. The sums over the Fermi surface are at 300 K, without spin–orbit coupling. The plasma frequency is Drude's, unscreened. All electrons are taken to have one mean free path λ, which isn't calculated. Correlations that make electrons heavier are left out."], "values": {"plasma_frequency_eV": 3.19, "rms_fermi_velocity_1e5_m_per_s": 3.26, "resistivity_times_mean_free_path_1e-16_ohm_m2": 16.8, "lowest_plasma_frequency_eV": 2.47, "highest_plasma_frequency_eV": 3.7, "resistivity_times_mean_free_path_along_best_axis_1e-16_ohm_m2": 13.2, "resistivity_times_mean_free_path_along_worst_axis_1e-16_ohm_m2": 24.9}, "structure": {"cell": {"a": 7.188, "b": 7.396, "c": 5.571}, "sites": [["Pd", "8d", 0.1852, 0.0447, 0], ["Pt", "8d", 0.0417, 0.3158, 0.3047], ["P", "4c", 0.25, 0.25, 0.6378]], "relaxed_in": "r²SCAN", "starting_structure": "a calculated one from the Alexandria database"}, "ground_state": {"method": "r²SCAN", "program": "dft", "energy_above_hull_meV_per_atom": 25, "magnetic_order": "none"}, "notes_on_the_results": {"notes": ["The plasma frequency is 3.70 eV along a, 3.28 along b and 2.47 along c, with a root mean square of 3.19. On their own k-mesh, these sums have 0.54 states per eV and atom at the Fermi level.", "The resistivity times λ is 13.2 × 10⁻¹⁶ Ω m² along a, 15.8 along b and 24.9 along c, with a harmonic mean of 16.8."]}, "run_times": {"this_property": ["r²SCAN single point with band energies (10 atoms, 288 k-points, bands at 93 k-points): 36 s on 4 vCPUs (AMD EPYC).", "r²SCAN single point with band energies, 4 runs (10 atoms, 288 k-points): from 19 s (bands at 225 k-points) to 36 s (bands at 588 k-points) on 16 vCPUs (AMD EPYC), summing to 1.7 min.", "BoltzTraP2, band interpolation and Boltzmann transport, 3 runs (10 atoms, 7 bands): from 3 s (225 irreducible k-points) to 6 s (588 irreducible k-points) on 4 vCPUs (AMD EPYC), summing to 13 s.", "Together these used 30 vCPU-minutes."]}}